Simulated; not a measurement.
{"title": "First ligand exchange, on TiN(111), with a full layer of NH in the places of the next N: AlCl₃ monomer binds at N–H and loses Cl as HCl", "sort": "first ligand exchange", "process": "Steps of this sort occur in a precursor's half-cycle of atomic layer deposition. These molecules and this surface are one of many combinations that were calculated for comparison, and need not be a working process.", "equation": "N–H* + AlCl₃ → N–AlCl₂* + HCl", "notation": "A star marks what is bound to the surface. AlCl₃ arrives as a monomer. Such compounds can form dimers or chains, and the energies leave out what it takes to part those.", "surface": "TiN(111), with a full layer of NH in the places of the next N", "molecules": ["AlCl₃, aluminium trichloride", "HCl, hydrogen chloride"], "series": [{"series": "on several surfaces: AlCl₃ monomer binds at X–H and loses Cl as HCl", "what_changes": "the surface", "here": "TiN(111), with a full layer of NH in the places of the next N"}, {"series": "on TiN(111), with a full layer of NH in the places of the next N: MCl₃ binds at N–H and loses Cl as HCl", "what_changes": "the central atom M", "here": "Al (monomer)"}, {"series": "on TiN(111), with a full layer of NH in the places of the next N: AlL₃ binds at N–H and loses L as HL", "what_changes": "the ligand L", "here": "Cl (monomer)"}], "method": {"slab": "The slab was cut from the bulk crystal, with 7 atomic layers, of which 4 are Ti. The lowest 3 are held at the bulk's places. A held layer of O covers its back. The cell has r²SCAN+rVV10's own lattice constants. The full, ordered layer is an idealised ending. For this record DFT relaxed all but the 48 held atoms of the slab's 120 (Ti₄₈N₄₈H₁₂O₁₂), in a periodic cell of 10.35 by 10.35 Å at 120° (0.93 nm²) that is 25 Å high.", "dft": "Plane-wave PAW DFT in our DFT code, with a cutoff of 540 eV (around which the plane waves fade out), a 3×3 mesh of k-points shifted from Γ by 0.5 and 0.5 of a step, Gaussian smearing of 0.2 eV and a dipole correction. Each gas is one molecule in a box, at the same cutoff. Structures were converged on r²SCAN+rVV10's own forces, to 0.03 eV/Å unless a doubt says otherwise, by our optimiser, in which a learned potential only chooses the next point. Each energy is then a single point with a search for lower electronic states, magnetic ones included. The values in rev-vdW-DF2 and RPBE are such single points on r²SCAN+rVV10's structures, and not those methods' own minima or saddles. RPBE has no dispersion term, so can put a state that dispersion binds, as it does a large adsorbed molecule, far too high.", "search": "Paths were searched with the potential PET-MAD (PET-MAD-S 1.6, learned from r²SCAN without spin), with D3(BJ) added. From 8 choices of reacting atoms it relaxed 197 poses with the bonds half made, tried to climb from 13 of them to saddles, and drove the bonds from 20 other starts, and found 10 paths, repeats included. The choices were of these sorts: at an NH bonded to three Ti, with that group's own hydrogen; at an NH bonded to three Ti, with the proton of a neighbour, an NH bonded to three Ti; at an NH bonded to three Ti, with that group's own hydrogen, from a start that also touches an NH bonded to three Ti. A second learned potential made 140 further searches for saddles and relaxed 200 poses of the adsorbed gas. The path that is given began as the second potential's proposal. 6 of the lowest paths were then tried in DFT. The record gives one that runs downhill from the gas if there is one, and otherwise the lowest, preferring those without side reactions. Each saddle has a negative curvature in DFT, and was followed down on both sides. A lower path, or another reaction altogether, may exist. Any barrier between the gas and the path's start wasn't searched for in DFT.", "zero_point_terms": "They are harmonic, from the vibrations of 13 atoms at and around the reacting bonds, with all the others held. Each is for r²SCAN+rVV10's own states, and needn't suit a method whose value is between others.", "warnings": "The optimiser's points go through the program's interface for dynamics, which can warn of a trajectory's energy whenever the search jumps to an unrelated structure. A real change of electronic state at a given structure shows against its single point, and is then listed as a doubt."}, "known_errors": ["This sort of step missed our check against measurements. Against 4 measured apparent activation energies, of silanes with silica's OH and of water with Al–CH₃, with zero-point terms added, r²SCAN+rVV10 was off by 0.27 eV on average (31% of their mean size), and too low in 2. On the same structures the error was 0.26 eV (30%) in HSE06-D3(BJ), 0.28 eV (33%) in rev-vdW-DF2, 0.48 eV (56%) in RPBE. Of 5 differences over 0.3 eV between those cases, r²SCAN+rVV10 had the right sign in 3, and was off by 0.45 eV (55%) on average. One reference was measured in supercritical CO₂, and one is our slope through two measured rates. No barrier of a metal precursor, or on a nitride, was checked. As a rough test of energies, one molecule's ligand exchanges in r²SCAN+rVV10 released this share of a whole cycle's measured heat, which includes the film's condensation: 72% for Al₂O₃.", "In 97 random steps of this kind, searched with one potential, a second search with twice the tries found a path more than 0.1 eV lower, or one with no barrier, in 16, where barriers averaged 0.9 eV. Three slower ones hadn't ended, and neither search can find a mechanism that wasn't among its routes.", "On our structures, mostly of non-metals, VASP's single points repeated 133 of r²SCAN+rVV10's barriers to 0.008 eV on average (1% of their mean size), and 159 reaction energies to 0.012 eV (1%). A finer k-mesh moved such values by under 0.01 eV on average (under 1%), and by 0.17 eV at most.", "Energies are electronic ones, extrapolated to no smearing, with no zero-point, thermal or entropy terms and no spin–orbit coupling. They hold for this slab and coverage, and the slab's size wasn't varied for this case."], "reacting_bonds": {"site_and_mechanism": "at an NH bonded to three Ti, with that group's own hydrogen, from a start that also touches an NH bonded to three Ti", "bonds_to_form": ["H102–Cl123", "Al121–N101"], "bonds_to_break": ["N101–H102"], "pairs_that_the_search_drew_together": ["Al121–N95"], "bonds_free_to_break_or_stay": ["Al121–Cl123"]}, "outcome": "Two saddles were found on the path. The path's largest rise is from intermediate 1 to the products apart.", "values": [{"quantity": "barrier", "definition": "The energy of saddle 2 less that of intermediate 1. It's the path's largest rise from a minimum to a later saddle.", "eV": {"r²SCAN+rVV10": 0.94, "rev-vdW-DF2": 0.86, "RPBE": 0.98}, "agreement": "The slab's 2 methods with dispersion span 0.08 eV, or 9% of r²SCAN+rVV10's value.", "zero_point_term_to_add_eV": {"r²SCAN+rVV10": -0.12}}, {"quantity": "saddle's energy from the gas", "definition": "The energy of saddle 2 less that of the reactants apart. It's negative where the saddle lies below the gas's level.", "eV": {"r²SCAN+rVV10": -1.11, "rev-vdW-DF2": -0.98, "RPBE": 0.19}, "agreement": "The slab's 2 methods with dispersion agree on the sign, and span 0.13 eV, or 12% of r²SCAN+rVV10's value. RPBE, without dispersion, has the opposite sign to r²SCAN+rVV10.", "zero_point_term_to_add_eV": {"r²SCAN+rVV10": -0.08}}, {"quantity": "reverse barrier", "definition": "The energy of saddle 2 less that of the path's end. It's the largest such rise on the way back from the path's end.", "eV": {"r²SCAN+rVV10": 0.17, "rev-vdW-DF2": 0.2, "RPBE": 0.42}, "agreement": "The slab's 2 methods with dispersion span 0.03 eV, or 18% of r²SCAN+rVV10's value.", "zero_point_term_to_add_eV": {"r²SCAN+rVV10": -0.04}}, {"quantity": "largest rise", "definition": "Each method's own largest rise from one state to a later one, between the reactants and the products, among the states that it calculated. In r²SCAN+rVV10 it's from intermediate 1 to the products apart.", "eV": {"r²SCAN+rVV10": 1.2, "rev-vdW-DF2": 1.07, "RPBE": 0.98}, "agreement": "The slab's 2 methods with dispersion span 0.13 eV, or 11% of r²SCAN+rVV10's value.", "zero_point_term_to_add_eV": {"r²SCAN+rVV10": -0.13}}, {"quantity": "adsorption energy", "definition": "The energy of intermediate 1 less that of the reactants apart. It's negative where the gas binds, before it reacts. Only places near the reacting sites were searched.", "eV": {"r²SCAN+rVV10": -2.04, "rev-vdW-DF2": -1.84, "RPBE": -0.8}, "agreement": "The slab's 2 methods with dispersion agree on the sign, and span 0.20 eV, or 10% of r²SCAN+rVV10's value. RPBE, without dispersion, has the same sign as r²SCAN+rVV10.", "zero_point_term_to_add_eV": {"r²SCAN+rVV10": 0.04}}, {"quantity": "reaction energy", "definition": "The energy of the products apart less that of the reactants apart. It's negative where the step releases energy. The surface after was relaxed from this path's end, and may not be in its lowest form.", "eV": {"r²SCAN+rVV10": -0.85, "rev-vdW-DF2": -0.77, "RPBE": -0.14}, "agreement": "The slab's 2 methods with dispersion agree on the sign, and span 0.08 eV, or 9% of r²SCAN+rVV10's value. RPBE, without dispersion, has the same sign as r²SCAN+rVV10.", "zero_point_term_to_add_eV": {"r²SCAN+rVV10": -0.09}}, {"quantity": "reaction energy before anything leaves", "definition": "The energy of the path's end less that of the reactants apart.", "eV": {"r²SCAN+rVV10": -1.28, "rev-vdW-DF2": -1.18, "RPBE": -0.24}, "agreement": "The slab's 2 methods with dispersion agree on the sign, and span 0.10 eV, or 8% of r²SCAN+rVV10's value. RPBE, without dispersion, has the same sign as r²SCAN+rVV10.", "zero_point_term_to_add_eV": {"r²SCAN+rVV10": -0.04}}, {"quantity": "desorption energy of what leaves", "definition": "The energy of the products apart less that of the path's end. It includes the surface's relaxation afterwards, and no barrier to it was searched for.", "eV": {"r²SCAN+rVV10": 0.43, "rev-vdW-DF2": 0.41, "RPBE": 0.1}, "agreement": "The slab's 2 methods with dispersion agree on the sign, and span 0.02 eV, or 5% of r²SCAN+rVV10's value. RPBE, without dispersion, has the same sign as r²SCAN+rVV10.", "zero_point_term_to_add_eV": {"r²SCAN+rVV10": -0.04}}], "rate_constants": {"about": "log₁₀ of rates in s⁻¹ over one saddle at one site, by harmonic transition-state theory. Each takes its method's energies, and r²SCAN+rVV10's quantum vibrations of the atoms that the zero-point terms cover, with those under 50 cm⁻¹ raised to that. The spread is that of the methods with dispersion. It isn't the whole error, since tunnelling, other paths, anharmonic motion and the other atoms' entropy are left out. None is given where a barrier is too low for the theory, or from a molecule that the method binds by under 3kT. They haven't been checked against measurements, and aren't rates of growth or etching.", "tables": [{"of": "From intermediate 1 over saddle 2. The molecule can desorb instead, so this doesn't rank gases by how readily they react. The products lie above this saddle, so the whole step can be far slower.", "rates": [{"celsius": 100, "log10_per_second": {"r²SCAN+rVV10": 1.4, "rev-vdW-DF2": 2.5, "RPBE": 0.8}, "spread_in_decades": 1.1}, {"celsius": 200, "log10_per_second": {"r²SCAN+rVV10": 3.8, "rev-vdW-DF2": 4.6, "RPBE": 3.3}, "spread_in_decades": 0.8}, {"celsius": 300, "log10_per_second": {"r²SCAN+rVV10": 5.3, "rev-vdW-DF2": 6.0, "RPBE": 4.9}, "spread_in_decades": 0.7}, {"celsius": 400, "log10_per_second": {"r²SCAN+rVV10": 6.4, "rev-vdW-DF2": 7.0, "RPBE": 6.1}, "spread_in_decades": 0.6}]}, {"of": "Backwards from the path's end over saddle 2. The molecule can desorb instead, so this doesn't rank gases by how readily they react.", "rates": [{"celsius": 100, "log10_per_second": {"r²SCAN+rVV10": 10.0, "rev-vdW-DF2": 9.6, "RPBE": null}, "spread_in_decades": 0.4}, {"celsius": 200, "log10_per_second": {"r²SCAN+rVV10": 10.4, "rev-vdW-DF2": 10.1, "RPBE": null}, "spread_in_decades": 0.3}, {"celsius": 300, "log10_per_second": {"r²SCAN+rVV10": 10.6, "rev-vdW-DF2": 10.4, "RPBE": null}, "spread_in_decades": 0.2}, {"celsius": 400, "log10_per_second": {"r²SCAN+rVV10": 10.8, "rev-vdW-DF2": 10.6, "RPBE": null}, "spread_in_decades": 0.2}]}]}, "notes": ["Where two minima follow each other on the path, the saddle between them wasn't located. They can differ in conformation or in bonding.", "A separate search over sites and conformers found no product of this equation alone that lies more than 0.05 eV below this path's."], "states": {"about": "All of these are r²SCAN+rVV10's, unless a key names another method. An atom's number is its place in the cell, and a bonded neighbour is any atom within about 1.3 times the sum of the covalent radii, which at a saddle can be a mere contact. Energies count from the surface before the step, with any arriving gas far away. An imaginary wavenumber is from DFT's curvature along a direction that the optimiser's model gave, so its size is a lower limit. Stiff vibrations are the harmonic ones above 1300 cm⁻¹, of the atoms around the reacting bonds alone. Where a molecule has no bound empty level, its LUMO is a state of its box. The dipole is the whole cell's, and is positive where its positive end is on top.", "in_order": [{"state": "the surface before the step", "is": "a minimum", "lengths_Å": {"N101–H102": 1.01}, "stiff_vibrations_per_cm": [3510, 3515], "bonded_neighbours_Å": {"N95": "H96 1.01, Ti78 2.03, Ti81 2.03, Ti82 2.03", "N101": "H102 1.01, Ti81 2.03, Ti84 2.03, Ti80 2.03", "H102": "N101 1.01"}, "bader_charges_e": {"N95": -1.45, "N101": -1.45, "H102": 0.35}, "work_function_eV": 2.49, "dipole_e_Å": 1.76}, {"state": "the arriving gas", "is": "a molecule of AlCl₃", "lengths_Å": {"Al121–Cl123": 2.07}, "bonded_neighbours_Å": {"Al121": "Cl123 2.07, Cl124 2.07, Cl122 2.07", "Cl123": "Al121 2.07"}, "bader_charges_e": {"Al121": 2.44, "Cl123": -0.81}, "homo_lumo_gap_eV": {"r²SCAN+rVV10": 6.51}}, {"state": "the path's start", "is": "a minimum", "energy_eV": -2.02, "lengths_Å": {"H102–Cl123": 2.82, "Al121–N101": 1.9, "N101–H102": 1.04, "Al121–N95": 3.43, "Al121–Cl123": 2.16}, "other_bonds_since_the_reactants": "Ti80–H102 formed"}, {"state": "intermediate 1", "is": "a minimum", "energy_eV": -2.04, "lengths_Å": {"H102–Cl123": 2.6, "Al121–N101": 1.9, "N101–H102": 1.04, "Al121–N95": 3.44, "Al121–Cl123": 2.17}, "stiff_vibrations_per_cm": [3098, 3433], "bonded_neighbours_Å": {"N95": "H96 1.02, Ti81 2.01, Ti78 2.01, Ti82 2.03", "N101": "H102 1.04, Al121 1.90, Ti84 2.16, Ti81 2.18, Ti80 2.27", "H102": "N101 1.04, Ti80 2.08", "Al121": "N101 1.90, Cl124 2.15, Cl122 2.15, Cl123 2.17", "Cl123": "Al121 2.17"}, "bader_charges_e": {"N95": -1.48, "N101": -1.77, "H102": 0.38, "Al121": 2.48, "Cl123": -0.82}, "work_function_eV": 4.88, "dipole_e_Å": 0.53, "other_bonds_since_the_reactants": "Ti80–H102 formed"}, {"state": "saddle 1", "is": "a saddle", "energy_eV": -1.71, "lengths_Å": {"H102–Cl123": 2.66, "Al121–N101": 1.97, "N101–H102": 1.03, "Al121–N95": 2.46, "Al121–Cl123": 2.22}, "angles_deg": {"N101–H102–Cl123": 103, "Al121–Cl123–H102": 53, "H102–N101–Al121": 89, "Cl123–Al121–N101": 94}, "imaginary_wavenumber_per_cm": 83, "stiff_vibrations_per_cm": [3324, 3424], "bonded_neighbours_Å": {"N95": "H96 1.02, Ti81 2.03, Ti82 2.06, Ti78 2.10, Al121 2.46", "N101": "H102 1.03, Al121 1.97, Ti81 2.09, Ti84 2.11, Ti80 2.24", "H102": "N101 1.03", "Al121": "N101 1.97, N95 2.46, Cl122 2.19, Cl123 2.22, Cl124 2.22", "Cl123": "Al121 2.22"}, "bader_charges_e": {"N95": -1.58, "N101": -1.71, "H102": 0.38, "Al121": 2.49, "Cl123": -0.82}, "work_function_eV": 5.33, "dipole_e_Å": 0.3}, {"state": "intermediate 2", "is": "a minimum", "energy_eV": -1.79, "lengths_Å": {"H102–Cl123": 2.71, "Al121–N101": 2.15, "N101–H102": 1.02, "Al121–N95": 2.15, "Al121–Cl123": 2.26}, "other_bonds_since_the_reactants": "N103–Al121 formed"}, {"state": "saddle 2", "is": "a saddle", "energy_eV": -1.11, "lengths_Å": {"H102–Cl123": 1.42, "Al121–N101": 1.91, "N101–H102": 1.56, "Al121–N95": 1.93, "Al121–Cl123": 3.19}, "angles_deg": {"N101–H102–Cl123": 170, "Al121–Cl123–H102": 41, "H102–N101–Al121": 83, "Cl123–Al121–N101": 66}, "imaginary_wavenumber_per_cm": 163, "stiff_vibrations_per_cm": [3371], "bonded_neighbours_Å": {"N95": "H96 1.03, Al121 1.93, Ti82 2.11, Ti81 2.15, Ti78 2.25", "N101": "Al121 1.91, Ti84 2.06, Ti80 2.09, Ti81 2.12", "H102": "Cl123 1.42", "Al121": "N101 1.91, N95 1.93, Cl124 2.17, Cl122 2.18", "Cl123": "H102 1.42"}, "bader_charges_e": {"N95": -1.73, "N101": -1.82, "H102": 0.39, "Al121": 2.49, "Cl123": -0.51}, "work_function_eV": 5.04, "dipole_e_Å": 0.45}, {"state": "intermediate 3", "is": "a minimum", "energy_eV": -1.14, "lengths_Å": {"H102–Cl123": 1.3, "Al121–N101": 1.87, "N101–H102": 2.29, "Al121–N95": 1.93, "Al121–Cl123": 3.76}}, {"state": "the path's end", "is": "a minimum", "energy_eV": -1.28, "lengths_Å": {"H102–Cl123": 1.31, "Al121–N101": 1.85, "N101–H102": 3.52, "Al121–N95": 1.93, "Al121–Cl123": 4.19}, "stiff_vibrations_per_cm": [2540, 3393], "bonded_neighbours_Å": {"N95": "H96 1.02, Al121 1.93, Ti82 2.13, Ti81 2.16, Ti78 2.34", "N101": "Al121 1.85, Ti80 1.97, Ti84 2.03, Ti81 2.07", "H102": "Cl123 1.31", "Al121": "N101 1.85, N95 1.93, Cl124 2.17, Cl122 2.22", "Cl123": "H102 1.31"}, "bader_charges_e": {"N95": -1.73, "N101": -1.81, "H102": 0.36, "Al121": 2.49, "Cl123": -0.39}, "work_function_eV": 4.6, "dipole_e_Å": 0.68}, {"state": "the surface after the step", "is": "a minimum", "lengths_Å": {"Al121–N101": 1.86, "Al121–N95": 1.94}, "stiff_vibrations_per_cm": [3390], "bonded_neighbours_Å": {"N95": "H96 1.02, Al121 1.94, Ti82 2.12, Ti81 2.15, Ti78 2.33", "N101": "Al121 1.86, Ti80 1.97, Ti84 2.03, Ti81 2.07", "Al121": "N101 1.86, N95 1.94, Cl124 2.17, Cl122 2.18"}, "bader_charges_e": {"N95": -1.73, "N101": -1.8, "Al121": 2.49}, "work_function_eV": 4.47, "dipole_e_Å": 0.74}, {"state": "the leaving gas", "is": "a molecule of HCl", "lengths_Å": {"H102–Cl123": 1.28}, "stiff_vibrations_per_cm": [2972], "bonded_neighbours_Å": {"H102": "Cl123 1.28", "Cl123": "H102 1.28"}, "bader_charges_e": {"H102": 0.29, "Cl123": -0.29}, "homo_lumo_gap_eV": {"r²SCAN+rVV10": 7.77}}]}, "structures": {"about": "Positions in Å of the reacting groups and the atoms that hold them, with the vacuum along +z. The slab is periodic in its plane, so two bonded atoms may be printed a cell apart. The minima and saddles are r²SCAN+rVV10's.", "the path's start": "Ti78 0.87 4.48 14.29; Ti80 6.03 1.43 14.21; Ti81 3.46 2.98 14.30; Ti82 3.45 5.98 14.30; Ti84 6.03 4.53 14.27; N95 2.59 4.49 15.34; H96 2.52 4.44 16.35; N101 5.21 3.03 15.60; H102 6.18 2.74 15.81; Al121 4.89 3.10 17.47; Cl122 2.87 3.04 18.22; Cl123 5.93 1.38 18.28; Cl124 5.85 4.85 18.29", "saddle 1": "Ti78 0.86 4.47 14.27; Ti80 6.04 1.47 14.24; Ti81 3.43 2.97 14.28; Ti82 3.45 5.97 14.27; Ti84 6.05 4.50 14.28; N95 2.63 4.46 15.40; H96 2.18 4.62 16.31; N101 5.12 3.07 15.51; H102 5.64 2.45 16.15; Al121 4.41 4.05 17.06; Cl122 3.32 2.48 18.15; Cl123 6.34 4.09 18.14; Cl124 3.52 5.84 18.04", "saddle 2": "Ti78 0.84 4.47 14.25; Ti80 6.02 1.53 14.34; Ti81 3.44 2.94 14.23; Ti82 3.46 5.99 14.28; Ti84 6.03 4.47 14.33; N95 2.69 4.47 15.53; H96 1.94 4.64 16.21; N101 5.13 3.03 15.50; H102 5.92 2.56 16.77; Al121 4.00 3.85 16.80; Cl122 2.89 2.56 18.16; Cl123 6.50 2.29 18.04; Cl124 4.63 5.37 18.20", "the path's end": "Ti78 0.84 4.47 14.25; Ti80 6.00 1.55 14.39; Ti81 3.44 2.94 14.21; Ti82 3.46 5.99 14.30; Ti84 6.04 4.47 14.29; N95 2.76 4.46 15.60; H96 1.97 4.56 16.25; N101 5.14 3.01 15.39; H102 5.18 1.43 18.53; Al121 4.19 3.84 16.73; Cl122 3.28 2.44 18.19; Cl123 6.29 0.75 18.62; Cl124 5.19 5.07 18.21"}, "run_times": ["search for the step's paths with the learned potential PET-MAD and D3(BJ) (124 atoms): 3,793 s on 16 vCPUs (AMD EPYC).", "first guesses at the step's saddles with the learned potential PET-MAD and D3(BJ) (124 atoms): 212 s on 16 vCPUs (AMD EPYC).", "searches for saddles and their ends with a learned potential, and not DFT, 3 runs (124 atoms): 10 to 102 s each on one shared H100.", "turning groups about their bonds, with no energies: 3 s on 4 vCPUs (Intel Xeon).", "relaxations with a learned potential, and not DFT, 2 runs (122 to 124 atoms): 18 to 32 s each on one shared H100.", "checks of the proposed structures with the learned potential PET-MAD and D3(BJ), 2 runs (124 atoms): 29 to 1,634 s each on 8 vCPUs (AMD EPYC, Intel Xeon).", "r²SCAN+rVV10 relaxation in our DFT code, with the learned potential PET-MAD choosing the steps, 9 runs (120 to 124 atoms): 140 to 428 s each on 16 vCPUs (AMD EPYC, Intel Xeon).", "r²SCAN+rVV10 single point in our DFT code, with a search for lower electronic states, 16 runs (120 to 124 atoms): 461 to 2,319 s each on 16 vCPUs (AMD EPYC, Intel Xeon).", "r²SCAN+rVV10 relaxation of a molecule in our DFT code, with the learned potential PET-MAD choosing the steps, 2 runs (2 to 4 atoms): 16 to 44 s each on 8 vCPUs (AMD EPYC, Intel Xeon).", "r²SCAN+rVV10 single point of a molecule in our DFT code, with a search for lower electronic states, 2 runs (2 to 4 atoms): 17 s each on 8 vCPUs (AMD EPYC).", "r²SCAN+rVV10 search for saddles and their ends in our DFT code, with the learned potential PET-MAD choosing the steps (124 atoms): 9,476 s on 16 vCPUs (AMD EPYC).", "search for the lowest product with the learned potential PET-MAD and D3(BJ) (124 atoms): 396 s on 16 vCPUs (AMD EPYC).", "rev-vdW-DF2 single point of a molecule in our DFT code, with a search for lower electronic states, 2 runs (2 to 4 atoms): 11 to 15 s each on 8 vCPUs (AMD EPYC).", "RPBE single point of a molecule in our DFT code, with a search for lower electronic states, 2 runs (2 to 4 atoms): 6 to 9 s each on 8 vCPUs (AMD EPYC).", "rev-vdW-DF2 single point in our DFT code, with a search for lower electronic states (120 atoms): 307 s on 16 vCPUs (AMD EPYC).", "RPBE single point in our DFT code, with a search for lower electronic states (120 atoms): 309 s on 16 vCPUs (AMD EPYC).", "rev-vdW-DF2 single points on 5 structures in our DFT code, with a search for lower electronic states (124 atoms): 1,650 s on 16 vCPUs (AMD EPYC).", "RPBE single points on 5 structures in our DFT code, with a search for lower electronic states (124 atoms): 2,172 s on 16 vCPUs (Intel Xeon).", "r²SCAN+rVV10 force constants by finite differences in our DFT code, 6 runs (120 to 124 atoms): 1,364 to 8,124 s each on 16 vCPUs (AMD EPYC, Intel Xeon).", "r²SCAN+rVV10 force constants by finite differences in our DFT code, 2 runs (2 to 4 atoms): 34 to 61 s each on 8 vCPUs (AMD EPYC)."]}